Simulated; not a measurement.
{"formula": "BN", "space_group": "F-43m", "property": "the optical frequencies, with the atoms that move in each", "method": {"name": "lattice dynamics at Γ, starting from the crystal as relaxed in MS2", "program": "VASP 6.6.1", "run_in": "MS2", "as_run": ["VASP calculated the vibrations at Γ from displacements in MS2, for the relaxed crystal."], "in_general": "The harmonic frequencies at the zone centre of the primitive cell are calculated in the ground state's own method and magnetic order, for a metal or an insulator. They leave out the longitudinal shift, anharmonicity and the rest of the zone, so they can't show that a crystal is stable. Against 15 or more crystals' measurements, r²SCAN's and HSE06's highest frequency was typically 2 or 3% off, more if soft. Our DFT code gives the force constants, or VASP the forces on displaced atoms, from which our own scripts take them. The scripts impose the crystal's symmetry and the acoustic sum rule, and find the modes."}, "notes": ["VASP calculated the vibrations at Γ from displacements in MS2, for the relaxed crystal."], "structure": {"cell": {"a": 3.602}, "sites": [["B", "4a", 0, 0, 0], ["N", "4c", 0.25, 0.25, 0.25]], "relaxed_in": "MS2", "starting_structure": "a measured one from the Crystallography Open Database"}, "values": {"lowest_optical_vibration_at_Γ_in_cm⁻¹": 1085, "highest_vibration_at_Γ_without_the_longitudinal_shift_in_cm⁻¹": 1085}, "notes_on_the_results": {"notes": ["Optical vibrations at Γ in cm⁻¹: 1085 (×3). Its kinetic energy is 56% B and 44% N. In a polar crystal these are the transverse frequencies.", "Each element's frequency in cm⁻¹, if one of its atoms moved in every primitive cell, all in step, with the other atoms held, as a root mean square over sites and directions: B 815 and N 716. That leaves out the forces between an atom and its own copies, the nearest 2.5 Å away, so an atom that moved alone could be far faster. The root mean square of all the frequencies at Γ, with the three acoustic ones as zero, is 767 cm⁻¹."]}, "run_times": {"this_calculation": ["VASP, MS2 forces in one displaced cell for Γ phonons, 2 runs (2 atoms, 9×9×9 k-mesh): 14 to 17 s each on 16 vCPUs."]}}